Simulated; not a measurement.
{"formula": "Sc2Zn3", "space_group": "Cmcm", "property": "surface energy and work function", "of": {"face": "(0 2 1)", "termination": "ScZn, with Zn at 0.81 Å beneath it as cut"}, "method": {"name": "r²SCAN on a slab", "program": "dft", "known_error": "In our r²SCAN tests on four faces of Fe and Ni, work functions were 0.25 to 1.0 eV too low, and Fe's mean surface energy matched measurement; other magnets' are untested."}, "notes": ["The slab was started in the crystal's magnetic order, and no other was tried at the face.", "The surface stress is rough: in our test on one face of a metal, it went from 0.8 to 1.9 N/m with the mesh and the thickness.", "The cut breaks 36.3 Sc–Zn (2.87 to 3.02 Å), 6.8 Zn–Zn (2.46 to 2.54 Å) and 4.5 Sc–Sc (3.32 Å) bonds per nm², for the two new faces together.", "The slab is bare and stoichiometric. A learned potential (PET-OMat) chose its cut and starting positions, from which r²SCAN relaxed it. A reconstruction may have been missed, and no other thickness was tried."], "caution": "The crystal's structure or ground state is in some doubt; see the notes after the results.", "values": {"surface_energy_J_per_m2": 1.62, "work_function_eV": 3.55, "tensile_surface_stress_averaged_over_directions_N_per_m": 0.5, "outer_atoms_move_out_from_slab_middle_A": {"Sc": -0.29, "Zn": -0.15}}, "structure": {"cell": {"a": 3.254, "b": 25.725, "c": 4.284}, "sites": [["Sc", "4c", 0, 0.0739, 0.25], ["Sc", "4c", 0, 0.7879, 0.25], ["Zn", "4c", 0, 0.3802, 0.25], ["Zn", "4c", 0, 0.4764, 0.25], ["Zn", "4c", 0, 0.6729, 0.25]], "relaxed_in": "r²SCAN", "starting_structure": "a calculated one from the Alexandria database", "slab": {"atoms": 60, "thickness_A": 12.2, "surface_cell": {"a": 3.25, "b": 27.11, "gamma": 90.0}}}, "ground_state": {"method": "r²SCAN", "program": "dft", "energy_above_hull_meV_per_atom": 34, "magnetic_order": "antiferromagnetic", "kind_of_order_is_decided_in_this_method": false}, "notes_on_the_results": {"notes": ["Another cut of this face gives 1.67 J/m².", "The remaining notes are on the crystal's structure and ground state.", "The magnetic order is undecided, since the lowest states are too close to rank with confidence. DFT often gives a metal weak moments that the real one lacks, so this one's may not be real."]}, "run_times": {"this_property": ["The learned potential PET-OMat, first guess at the structure, which DFT may not use (20 atoms): 8 s on 4 vCPUs (AMD EPYC).", "The learned potential PET-OMat, screening and relaxations of candidate slabs, 4 runs: from 30 s (at most 96 atoms, 1 face) to 2.3 min (at most 120 atoms, 5 faces) on 16 vCPUs, summing to 4.9 min.", "r²SCAN relaxation in a fixed cell, 4 runs (spin-polarised, cell with vacuum): from 43 s (20 atoms, 108 k-points, 4 steps) to 4.3 min (60 atoms, 24 k-points, 6 steps) on 16 vCPUs, summing to 11 min.", "r²SCAN single point, 7 runs (spin-polarised): from 70 s (20 atoms, 544 k-points) to 4.5 min (60 atoms, 34 k-points, cell with vacuum) on 16 vCPUs (AMD EPYC), summing to 17 min.", "Together these used 8.7 vCPU-hours.", "These runs were for 4 cuts of its faces together."]}}